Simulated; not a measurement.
{"formula": "C11H14N4O9Zn", "space_group": "P-1", "property": "electric field gradients and quadrupole couplings", "method": {"name": "r²SCAN+rVV10", "program": "dft", "known_error": "In our tests on 74 crystals, 83 quadrupole couplings of various elements lay typically 10% from the measured ones, and within 25% four times in five, though small ones can be far off."}, "notes": ["The gradients are for atoms at rest. Vzz is the tensor's principal value of largest size. A coupling is the size of eQVzz/h, for the isotope's tabulated quadrupole moment Q (Stone, IAEA, INDC(NDS)-0833, 2021). A site's number counts its element's sites in the structure's order.", "Our tests had no ²H, and no ¹⁴N in a molecule. Where water or a CH₃, NH₃ or NH₄ group turns, a measured coupling is an average, and can be far smaller.", "The remaining notes are on the crystal's structure and ground state.", "The gap in r²SCAN+rVV10 is typically 20 to 30% too narrow, by our tests."], "caution": "Some of these results are doubtful; see the notes after them.", "values": {"sites": {"Zn": {"Vzz_1e21_V_per_m2": -4.98, "asymmetry": 0.78, "isotope": "67Zn", "quadrupole_coupling_size_MHz": 14.7, "highest_NQR_line_MHz": 4.04}, "C1": {"Vzz_1e21_V_per_m2": 3.72, "asymmetry": 0.37}, "C2": {"Vzz_1e21_V_per_m2": -2.43, "asymmetry": 0.52}, "C3": {"Vzz_1e21_V_per_m2": 2.33, "asymmetry": 0.41}, "C4": {"Vzz_1e21_V_per_m2": 1.37, "asymmetry": 0.78}, "C5": {"Vzz_1e21_V_per_m2": 3.89, "asymmetry": 0.11}, "C6": {"Vzz_1e21_V_per_m2": 3.9, "asymmetry": 0.03}, "C7": {"Vzz_1e21_V_per_m2": 1.97, "asymmetry": 0.77}, "C8": {"Vzz_1e21_V_per_m2": 3.8, "asymmetry": 0.81}, "C9": {"Vzz_1e21_V_per_m2": 2.4, "asymmetry": 0.43}, "C10": {"Vzz_1e21_V_per_m2": 3.95, "asymmetry": 0.08}, "C11": {"Vzz_1e21_V_per_m2": 3.6, "asymmetry": 0.37}, "O1": {"Vzz_1e21_V_per_m2": -11.5, "asymmetry": 0.9, "isotope": "17O", "quadrupole_coupling_size_MHz": 7.09, "highest_NQR_line_MHz": 1.91}, "O2": {"Vzz_1e21_V_per_m2": 10.2, "asymmetry": 0.89, "isotope": "17O", "quadrupole_coupling_size_MHz": 6.32, "highest_NQR_line_MHz": 1.7}, "O3": {"Vzz_1e21_V_per_m2": -13.7, "asymmetry": 0.43, "isotope": "17O", "quadrupole_coupling_size_MHz": 8.45, "highest_NQR_line_MHz": 2.45}, "O4": {"Vzz_1e21_V_per_m2": 12.8, "asymmetry": 0.26, "isotope": "17O", "quadrupole_coupling_size_MHz": 7.95, "highest_NQR_line_MHz": 2.35}, "O5": {"Vzz_1e21_V_per_m2": -12.1, "asymmetry": 0.8, "isotope": "17O", "quadrupole_coupling_size_MHz": 7.48, "highest_NQR_line_MHz": 2.05}, "O6": {"Vzz_1e21_V_per_m2": 10.6, "asymmetry": 0.84, "isotope": "17O", "quadrupole_coupling_size_MHz": 6.57, "highest_NQR_line_MHz": 1.78}, "O7": {"Vzz_1e21_V_per_m2": -13.0, "asymmetry": 0.66, "isotope": "17O", "quadrupole_coupling_size_MHz": 8.06, "highest_NQR_line_MHz": 2.26}, "O8": {"Vzz_1e21_V_per_m2": -12.8, "asymmetry": 0.54, "isotope": "17O", "quadrupole_coupling_size_MHz": 7.94, "highest_NQR_line_MHz": 2.27}, "O9": {"Vzz_1e21_V_per_m2": -14.0, "asymmetry": 0.31, "isotope": "17O", "quadrupole_coupling_size_MHz": 8.67, "highest_NQR_line_MHz": 2.55}, "N1": {"Vzz_1e21_V_per_m2": -8.12, "asymmetry": 0.76, "Vzz_axis": "at 86° to the line to its nearest atom, an H", "isotope": "14N", "quadrupole_coupling_size_MHz": 4.01, "highest_NQR_line_MHz": 3.77}, "N2": {"Vzz_1e21_V_per_m2": 4.95, "asymmetry": 0.21, "Vzz_axis": "at 34° to its shortest bond (to C)", "isotope": "14N", "quadrupole_coupling_size_MHz": 2.45, "highest_NQR_line_MHz": 1.96}, "N3": {"Vzz_1e21_V_per_m2": 8.4, "asymmetry": 0.81, "Vzz_axis": "at 57° to its shortest bond (to C)", "isotope": "14N", "quadrupole_coupling_size_MHz": 4.15, "highest_NQR_line_MHz": 3.96}, "N4": {"Vzz_1e21_V_per_m2": -8.7, "asymmetry": 0.39, "Vzz_axis": "at 81° to the line to its nearest atom, an H", "isotope": "14N", "quadrupole_coupling_size_MHz": 4.3, "highest_NQR_line_MHz": 3.64}, "H1": {"Vzz_1e21_V_per_m2": 2.66, "asymmetry": 0.21, "isotope": "2H", "quadrupole_coupling_size_MHz": 0.183, "highest_NQR_line_MHz": 0.147}, "H2": {"Vzz_1e21_V_per_m2": 3.23, "asymmetry": 0.12, "isotope": "2H", "quadrupole_coupling_size_MHz": 0.223, "highest_NQR_line_MHz": 0.174}, "H3": {"Vzz_1e21_V_per_m2": 2.85, "asymmetry": 0.03, "isotope": "2H", "quadrupole_coupling_size_MHz": 0.197, "highest_NQR_line_MHz": 0.149}, "H4": {"Vzz_1e21_V_per_m2": 3.21, "asymmetry": 0.11, "isotope": "2H", "quadrupole_coupling_size_MHz": 0.222, "highest_NQR_line_MHz": 0.172}, "H5": {"Vzz_1e21_V_per_m2": 3.0, "asymmetry": 0.14, "isotope": "2H", "quadrupole_coupling_size_MHz": 0.208, "highest_NQR_line_MHz": 0.163}, "H6": {"Vzz_1e21_V_per_m2": 2.77, "asymmetry": 0.09, "isotope": "2H", "quadrupole_coupling_size_MHz": 0.191, "highest_NQR_line_MHz": 0.148}, "H7": {"Vzz_1e21_V_per_m2": 2.9, "asymmetry": 0.03, "isotope": "2H", "quadrupole_coupling_size_MHz": 0.2, "highest_NQR_line_MHz": 0.152}, "H8": {"Vzz_1e21_V_per_m2": 2.74, "asymmetry": 0.14, "isotope": "2H", "quadrupole_coupling_size_MHz": 0.19, "highest_NQR_line_MHz": 0.149}, "H9": {"Vzz_1e21_V_per_m2": 3.21, "asymmetry": 0.13, "isotope": "2H", "quadrupole_coupling_size_MHz": 0.222, "highest_NQR_line_MHz": 0.173}, "H10": {"Vzz_1e21_V_per_m2": 3.22, "asymmetry": 0.2, "isotope": "2H", "quadrupole_coupling_size_MHz": 0.223, "highest_NQR_line_MHz": 0.178}, "H11": {"Vzz_1e21_V_per_m2": 3.77, "asymmetry": 0.1, "isotope": "2H", "quadrupole_coupling_size_MHz": 0.26, "highest_NQR_line_MHz": 0.202}, "H12": {"Vzz_1e21_V_per_m2": 3.59, "asymmetry": 0.2, "isotope": "2H", "quadrupole_coupling_size_MHz": 0.248, "highest_NQR_line_MHz": 0.199}, "H13": {"Vzz_1e21_V_per_m2": 2.65, "asymmetry": 0.13, "isotope": "2H", "quadrupole_coupling_size_MHz": 0.183, "highest_NQR_line_MHz": 0.144}, "H14": {"Vzz_1e21_V_per_m2": 2.86, "asymmetry": 0.02, "isotope": "2H", "quadrupole_coupling_size_MHz": 0.198, "highest_NQR_line_MHz": 0.149}}}, "structure": {"cell": {"a": 7.525, "b": 9.688, "c": 11.354, "alpha": 84.47, "beta": 70.04, "gamma": 71.88}, "sites": [["Zn", "2i", 0.2336, 0.4838, 0.3525], ["C", "2i", 0.0044, 0.7573, 0.4001], ["C", "2i", 0.1112, 0.5365, 0.7118], ["C", "2i", 0.1407, 0.1062, 0.5345], ["C", "2i", 0.1613, 0.3745, 0.1407], ["C", "2i", 0.1832, 0.0851, 0.4072], ["C", "2i", 0.2325, 0.9979, 0.6034], ["C", "2i", 0.3161, 0.9548, 0.3496], ["C", "2i", 0.3628, 0.9245, 0.2155], ["C", "2i", 0.3704, 0.8701, 0.5456], ["C", "2i", 0.4101, 0.8486, 0.4185], ["C", "2i", 0.4845, 0.7607, 0.6163], ["O", "2i", 0.0076, 0.8029, 0.0672], ["O", "2i", 0.053, 0.6478, 0.4674], ["O", "2i", 0.0751, 0.7545, 0.2834], ["O", "2i", 0.2633, 0.0256, 0.1562], ["O", "2i", 0.272, 0.9481, 0.9361], ["O", "2i", 0.3893, 0.3516, 0.4465], ["O", "2i", 0.4551, 0.535, 0.2171], ["O", "2i", 0.4594, 0.7827, 0.7281], ["O", "2i", 0.4867, 0.8127, 0.1631], ["N", "2i", -0.0089, 0.6305, 0.893], ["N", "2i", 0.0882, 0.4337, 0.2565], ["N", "2i", 0.1655, 0.5744, 0.7984], ["N", "2i", 0.3515, 0.3344, 0.0707], ["H", "2i", 0.0095, 0.3174, 0.0318], ["H", "2i", 0.0264, 0.7795, 0.1493], ["H", "2i", 0.1125, 0.1695, 0.354], ["H", "2i", 0.114, 0.8451, 0.0186], ["H", "2i", 0.1817, 0.0419, 0.9211], ["H", "2i", 0.2151, 0.4859, 0.6242], ["H", "2i", 0.1972, 0.0152, 0.7026], ["H", "2i", 0.2968, 0.9908, 0.0691], ["H", "2i", 0.347, 0.8984, 0.8544], ["H", "2i", 0.4004, 0.2699, 0.9938], ["H", "2i", 0.4415, 0.6377, 0.2018], ["H", "2i", 0.4482, 0.3322, 0.1149], ["H", "2i", 0.4028, 0.5141, 0.7919], ["H", "2i", 0.5165, 0.7493, 0.3725]], "relaxed_in": "r²SCAN+rVV10", "starting_structure": "a measured one from the Crystallography Open Database"}, "ground_state": {"method": "r²SCAN+rVV10", "program": "dft", "energy_above_hull_meV_per_atom": 144, "magnetic_order": "none"}, "notes_on_the_results": {"notes": ["By Löwdin's projections, N1's p orbital along the axis of Vzz holds 1.57 electrons, and the two across it 1.18 each on average; N3's p orbital along the axis of Vzz holds 0.99 electrons, and the two across it 1.41 each on average; N4's p orbital along the axis of Vzz holds 1.69 electrons, and the two across it 1.28 each on average. These counts move charge from anions to cations, so they compare only between sites with like neighbours, and to about 0.03 electron. In our tests such counts followed large changes of a gradient, but not always those of about 10%.", "Where the asymmetry is near 1, Vzz's sign and axis say little.", "The remaining notes are on the crystal's structure and ground state.", "Its volume ends 7% smaller than in the measured structure from which it began. The calculation leaves out thermal and zero-point expansion."]}, "run_times": {"this_property": ["r²SCAN+rVV10 single point with electric field gradients (78 atoms, 60 k-points): 39 s on 16 vCPUs (AMD EPYC).", "r²SCAN+rVV10 single point (78 atoms, 60 k-points): 73 s on 16 vCPUs (AMD EPYC).", "Together these used 30 vCPU-minutes."]}}